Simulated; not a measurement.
{"formula": "NbV4Ru5", "space_group": "P4/mmm", "property": "orbital make-up of the electronic states", "method": {"name": "r²SCAN, with Löwdin's projections of the states", "program": "our DFT code", "known_error": "In our tests on 61 crystals, our DFT code and VASP agreed within 0.05 eV on a centre and 1 point on a share nine times in ten, but another choice of orbitals often changes a share by 10 to 60% of itself, and typically moves a centre by 0.1 eV, or by 0.3 for an early metal's d and 0.7 for a metal's p."}, "notes": ["Our DFT code projects the states on free atoms' orbitals, made orthogonal by Löwdin's method, and our own script averages over energy, so counts and shares are approximate.", "A shell's centre is the mean energy of the middle 80% of its filled states, over all its element's atoms, and its marks are the means around their 10% and 90% points. Its count includes its share of the bonds, so a formally empty shell has one too.", "Energies are from the Fermi level, and states are counted down to −12 eV, or −17 for Nb 4d and V 3d. A shell may have gaps between its marks, so its centre is a mean and needn't be a level. Weight in a distant band can pull a mark far out, and the centre too.", "Densities of states are of both spins, and are converged to about 5%, except beside narrow peaks and in dips. Those at the Fermi level are averaged over about 0.1 eV, so beside a steep edge they take in its tail.", "The rest of the states lies in shells that aren't named, such as most elements' outer s, or in no orbital, as between the atoms. Most metals' empty p shells aren't projected on, so their neighbours' counts and shares take in part of that weight.", "The remaining notes are on the crystal's structure and ground state.", "r²SCAN can give a metal moments that are too large, or that the real one lacks, and can choose the wrong order."], "caution": "The crystal's structure or ground state is in some doubt; see the notes after the results.", "structure": {"cell": {"a": 2.954, "c": 15.935}, "sites": [["Nb", "1a", 0, 0, 0], ["V", "2g", 0, 0, 0.2096], ["V", "2g", 0, 0, 0.404], ["Ru", "1d", 0.5, 0.5, 0.5], ["Ru", "2h", 0.5, 0.5, 0.1258], ["Ru", "2h", 0.5, 0.5, 0.3107]], "relaxed_in": "r²SCAN", "starting_structure": "a calculated one from the Open Quantum Materials Database"}, "values": {"filled_shells": {"Nb 4d": {"electrons_per_atom": 4.1, "centre_eV": -2.26, "lower_mark_eV": -4.6, "upper_mark_eV": -0.5}, "V 3d": {"electrons_per_atom": 3.8, "centre_eV": -2.93, "lower_mark_eV": -5.1, "upper_mark_eV": -0.5}, "Ru 4d": {"electrons_per_atom": 7.3, "centre_eV": -3.47, "lower_mark_eV": -5.2, "upper_mark_eV": -1.5}}, "states_at_the_fermi_level_per_eV_per_atom": 0.85, "mean_states_per_eV_per_atom_in_ranges_from_the_fermi_level": {"−1.5 to 0 eV": 0.6, "−0.3 to 0 eV": 0.71, "0 to 0.3 eV": 1.16, "0 to 1.5 eV": 1.7}, "shares_at_the_fermi_level_percent": {"V 3d": 58, "Ru 4d": 29, "Nb 4d": 6, "the rest": 6}, "states_at_the_fermi_level_per_eV_per_atom_of_its_element": {"Nb 4d": 0.55, "V 3d": 1.24, "Ru 4d": 0.5}}, "ground_state": {"method": "r²SCAN", "program": "our DFT code", "energy_above_hull_meV_per_atom": 23, "magnetic_order": "antiferromagnetic", "kind_of_order_is_decided_in_this_method": false}, "notes_on_the_results": {"notes": ["Within 1.5 eV of the Fermi level the density of states, per eV and atom and averaged over about 0.1 eV, is highest (2.00) at +1.25 eV. Within 1.5 eV of the Fermi level it is lowest (0.42) at −0.95 eV.", "The remaining notes are on the crystal's structure and ground state.", "The magnetic order is undecided, since the lowest states are too close to rank with confidence."]}, "run_times": {"this_property": ["Our DFT code, r²SCAN single point with density of states (20 atoms, 432 k-points, 1,452-point k-mesh for the density of states, spin-polarised): 1.7 min on 16 vCPUs (AMD EPYC)."]}}